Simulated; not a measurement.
{"formula": "NdRu3B2", "space_group": "P6/mmm", "property": "plasma frequency and Fermi velocity", "method": {"name": "r²SCAN", "program": "Our DFT code and BoltzTraP2 26.3.1", "known_error": "In our tests on 28 metals, its plasma frequencies missed the measured ones by 13% in the median and were mostly too high, most of all in the magnets Fe and FeSn, at 1.7 and 2.6 times the measured."}, "notes": ["BoltzTraP2 interpolated the bands from 528 irreducible k-points. The sums over the Fermi surface are at 300 K, without spin–orbit coupling. The plasma frequency is Drude's, unscreened. All electrons are taken to have one mean free path λ, which isn't calculated. Correlations that make electrons heavier are left out.", "The remaining notes are on the crystal's structure and ground state.", "Nd is calculated as trivalent, with its 4f electrons held in the core, so their moment and levels are left out. Its PAW file is pslibrary's, regenerated with an added f projector that was set by agreement with VASP."], "values": {"plasma_frequency_eV": 4.44, "rms_fermi_velocity_1e5_m_per_s": 4.15, "resistivity_times_mean_free_path_1e-16_ohm_m2": 11.3, "lowest_plasma_frequency_eV": 4.08, "highest_plasma_frequency_eV": 5.09, "resistivity_times_mean_free_path_along_best_axis_1e-16_ohm_m2": 9.48, "resistivity_times_mean_free_path_along_worst_axis_1e-16_ohm_m2": 12.5}, "structure": {"cell": {"a": 5.538, "c": 3.029}, "sites": [["Nd", "1a", 0, 0, 0], ["Ru", "3g", 0.5, 0, 0.5], ["B", "2c", "1/3", "2/3", 0]], "relaxed_in": "r²SCAN", "starting_structure": "a measured one from the Crystallography Open Database"}, "ground_state": {"method": "r²SCAN", "program": "our DFT code", "energy_above_hull_meV_per_atom": 40, "magnetic_order_without_4f_moments": "none"}, "notes_on_the_results": {"notes": ["The plasma frequency is 4.08 eV in the ab plane and 5.09 along c, with a root mean square of 4.44. On their own k-mesh, these sums have 0.59 states per eV and atom at the Fermi level.", "The resistivity times λ is 12.5 × 10⁻¹⁶ Ω m² in the ab plane and 9.48 along c, with a harmonic mean of 11.3."]}, "run_times": {"this_property": ["Our DFT code, r²SCAN single point with band energies, 4 runs (6 atoms, 637 k-points): from 9 s (bands at 228 k-points) to 28 s (bands at 320 k-points) on 4 vCPUs (AMD EPYC), summing to 66 s.", "Our DFT code, r²SCAN single point with band energies (6 atoms, 637 k-points, bands at 528 k-points): 7 s on 16 vCPUs (AMD EPYC).", "BoltzTraP2, band interpolation and Boltzmann transport, 3 runs (6 atoms, 6 bands): from 7 s (96 irreducible k-points) to 8 s (528 irreducible k-points) on 4 vCPUs (Intel Xeon), summing to 23 s.", "Together these used 7.8 vCPU-minutes."]}}